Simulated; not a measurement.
{"formula": "In2GaNpCl6", "space_group": "R3", "property": "Bader charges", "method": {"name": "r²SCAN+U (U = 1 eV on Np), with Bader's analysis of the density", "program": "our DFT code", "known_error": "In our tests on over 100 crystals, our DFT code's and VASP's mean charges of an element differed by 0.01 e in the median, and by about 0.3 e at most, in perchlorates, where our DFT code's match a calculation with all the electrons."}, "notes": ["A Bader charge is not an oxidation state: in a salt it's usually smaller, and in an alloy it also counts how the atoms share the space.", "Our own script averages the atoms' charges, and gives any maximum of the density on a bond between two like atoms of a non-metal or metalloid to those atoms.", "The values leave out spin–orbit coupling.", "The remaining notes are on the crystal's structure and ground state.", "The ground state's moments on neptunium are the spins alone, without the orbital moments that spin–orbit coupling brings. The real moments on neptunium, and their order, may be quite different, or they may vanish.", "With spin–orbit coupling a gap in r²SCAN+U is usually too narrow, so it needn't be nearer the real one than the gap without.", "r²SCAN+U can choose the wrong magnetic order, or give one to a crystal that really has none."], "caution": "The crystal's structure or ground state is in some doubt; see the notes after the results.", "values": {"mean_charges_e": {"In": 0.81, "Ga": 0.77, "Np": 2.1, "Cl": -0.75}, "mean_basin_volumes_Å3": {"In": 35.0, "Ga": 25.1, "Np": 21.6, "Cl": 34.5}}, "structure": {"cell": {"a": 7.864, "c": 18.312}, "sites": [["In", "3a", 0, 0, 0], ["In", "3a", 0, 0, 0.4926], ["Ga", "3a", 0, 0, 0.2243], ["Np", "3a", 0, 0, 0.7152], ["Cl", "9b", -0.0052, 0.4162, 0.4549], ["Cl", "9b", 0.0839, 0.6916, 0.2807]], "relaxed_in": "r²SCAN+U (U = 1 eV on Np)", "starting_structure": "a calculated one from the Alexandria database"}, "ground_state": {"method": "r²SCAN+U", "program": "our DFT code", "energy_above_hull_meV_per_atom": 100, "magnetic_order": "ferromagnetic", "kind_of_order_is_decided_in_this_method": false}, "notes_on_the_results": {"notes": ["The remaining notes are on the crystal's structure and ground state.", "The magnetic order is undecided, since the lowest states are too close to rank with confidence. The spins lie 7.6 Å or more apart and hardly couple, so they would be paramagnetic at all but the lowest temperatures."]}, "run_times": {"this_property": ["Our DFT code, r²SCAN+U single point with Bader charges (10 atoms, 128 k-points, spin-polarised): 30 s on 16 vCPUs (Intel Xeon)."]}}